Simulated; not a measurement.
{"formula": "CaCO3", "space_group": "R-3c", "property": "the elastic constants, and the bulk, shear and Young's moduli", "method": {"name": "small strains, starting from the crystal as relaxed in BLYP", "program": "our DFT code", "run_in": "BLYP", "as_run": ["Our DFT code strained the relaxed crystal, in BLYP."], "by_quantity": ["bulk modulus: BLYP, Hill's mean"], "in_general": "The cell is strained slightly along each independent direction, its atoms are relaxed, and the elastic constants are read from the stresses, in the ground state's own method and magnetic order. The moduli are Hill's means for a dense polycrystal at 0 K. They say how a perfect crystal gives at first, and nothing of when it yields or breaks. Our DFT code, VASP or ABINIT gives the forces and stresses, and our own scripts fit the constants to them. Outside our DFT code they also relax the atoms, and they correct VASP's stress for its cutoff."}, "notes": ["Our DFT code strained the relaxed crystal, in BLYP."], "values": {"bulk_modulus_in_GPa": 71, "shear_modulus_in_GPa": 32, "Young's_modulus_in_GPa": 84}, "structure": {"cell": {"a": 5.076, "c": 17.415}, "sites": [["Ca", "6b", 0, 0, 0], ["C", "6a", 0, 0, 0.25], ["O", "18e", 0.256, 0, 0.25]], "relaxed_in": "BLYP", "starting_structure": "a measured one from the Crystallography Open Database"}, "notes_on_the_results": {"notes": ["Elastic constants in GPa (atoms relaxed under strains of about 1%, x along a and y in the plane of a and b): C₁₁ = 142, C₁₂ = 53.4, C₁₃ = 48.6, C₃₃ = 81.6, C₄₄ = 31.2, C₁₄ = 16.1.", "A polycrystal, by Hill's mean: bulk modulus 71.1 GPa, shear modulus 32.1 GPa, Young's modulus 83.7 GPa, Poisson's ratio 0.30."]}, "run_times": {"this_calculation": ["Our DFT code, BLYP relaxation in a fixed cell for the elastic constants, 4 runs (10 atoms, 196 k-points, 5 steps): 5 to 11 s each on 16 vCPUs (AMD EPYC), summing to 26 s.", "Our DFT code, BLYP relaxation in a fixed cell for the elastic constants (10 atoms, 196 k-points, 1 step): 2 s on 4 vCPUs (AMD EPYC).", "Together these used 7.1 vCPU-minutes."]}}